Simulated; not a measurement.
{"formula": "AgRuO3", "space_group": "R-3c", "property": "Mössbauer parameters", "of": {"nucleus": "99Ru"}, "method": {"name": "r²SCAN", "program": "dft", "known_error": "In our tests its isomer shifts missed 11 measured ones by 0.06 mm/s on average, of a range of 1.9."}, "notes": ["The parameters are for atoms at rest. Velocities are for the γ ray of 89.4 keV. The coupling is eQVzz, for the excited level's tabulated quadrupole moment Q of +231 mb (Stone, IAEA, INDC(NDS)-0833, 2021).", "The hyperfine field rests on the calculated magnetic order, leaves out its orbital and dipolar parts, which can be as large, and isn't given as a value. In our tests on two oxides, with parallel spins, it was 0.9 and 2.9 times the measured one.", "The isomer shift is against Ru metal, from the density at the nucleus by a straight line that is fitted to the measured shifts of 11 sites. Four of those are complex ions, which we calculated in salts of our own choice. We haven't compared this nucleus's calculated couplings with measured ones.", "The gradients are those of the magnetic state, whose order, uneven filling of the orbitals or slight distortion can give a site a gradient or an asymmetry that the structure's symmetry forbids.", "The gradient at Ru depends on how its open d shell is filled, which spin–orbit coupling, left out here, can change. In our tests on four salts of Fe with nearly degenerate d orbitals, the splittings were mostly 1.6 to 3 times too large.", "The remaining notes are on the crystal's structure and ground state.", "r²SCAN can choose the wrong magnetic order, or give one to a crystal that really has none."], "caution": "The crystal's structure or ground state is in some doubt; see the notes after the results.", "structure": {"cell": {"a": 5.23, "c": 32.234}, "sites": [["Ag", "12c", 0, 0, 0.0694], ["Ru", "12c", 0, 0, 0.1687], ["O", "36f", 0.006, 0.3833, 0.0331]], "relaxed_in": "r²SCAN", "starting_structure": "a calculated one from the Open Quantum Materials Database"}, "values": {"sites": {"Ru": {"isomer_shift_mm_per_s": -0.03, "quadrupole_coupling_mm_per_s": 0.45, "Vzz_1e21_V_per_m2": 5.79, "asymmetry": 0, "Vzz_axis": "along c", "contact_hyperfine_field_T": null}}}, "ground_state": {"method": "r²SCAN", "program": "dft", "energy_above_hull_meV_per_atom": 0, "magnetic_order": "antiferromagnetic"}, "notes_on_the_results": {"notes": ["At Ru the calculation gives a contact hyperfine field of size 51.6 T.", "By Löwdin's projections, Ru's d orbitals hold 6.02 electrons, and dxy + dx²−y² − (dxz + dyz)/2 − dz² is +0.10, with z along the axis of Vzz. These counts move charge from anions to cations, so they compare only between sites with like neighbours, and to about 0.03 electron. A positive imbalance makes Vzz more positive, but uneven p orbitals, which aren't counted, often outweigh it.", "The remaining notes are on the crystal's structure and ground state.", "Without a U, the gap in r²SCAN of a compound with moments on an open d shell can be several times too narrow.", "The ground state leaves out spin–orbit coupling, which is strong on Ru, and can change or remove the moments, and with them the order and any gap."]}, "run_times": {"this_property": ["r²SCAN single point with electric field gradients (20 atoms, 196 k-points, spin-polarised): 31 s on 16 vCPUs (AMD EPYC).", "r²SCAN single point (20 atoms, 196 k-points, spin-polarised): 22 s on 16 vCPUs (AMD EPYC).", "Together these used 14 vCPU-minutes."]}}